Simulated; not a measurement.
{"formula": "SmFeGe2O7", "space_group": "P2_1/c", "property": "electric field gradients and quadrupole couplings", "method": {"name": "r²SCAN+U (U = 2.5 eV on Fe)", "program": "our DFT code", "known_error": "In our tests on 74 crystals, none a known magnet or with a U, 83 quadrupole couplings lay typically 10% from the measured ones, but small ones can be far off, and in four salts with nearly degenerate d orbitals Fe's Mössbauer splittings were mostly 1.6 to 3 times too large."}, "notes": ["The gradients are for atoms at rest. Vzz is the tensor's principal value of largest size. A coupling is the size of eQVzz/h, for the isotope's tabulated quadrupole moment Q (Stone, IAEA, INDC(NDS)-0833, 2021). A site's number counts its element's sites in the structure's order.", "The gradients are those of the magnetic state, whose order, uneven filling of the orbitals or slight distortion can give a site a gradient or an asymmetry that the structure's symmetry forbids. Where it makes a site's atoms differ, the largest is given. An NQR line leaves out the hyperfine field of that order, which would split it.", "Any hyperfine field from the 4f moments of Sm is left out.", "The remaining notes are on the crystal's structure and ground state.", "Sm is calculated as trivalent, with its 4f electrons held in the core, so their moment and levels are left out. Its PAW file is pslibrary's, regenerated with an added f projector that was set by agreement with VASP.", "Sm's empty 4f level may really lie below the conduction band, and narrow the gap.", "In our tests on oxides, the gap in r²SCAN with a U missed measured ones by 0.5 eV on average, and was about as often too wide as too narrow.", "r²SCAN+U can choose the wrong magnetic order, or give one to a crystal that really has none."], "values": {"sites": {"Sm": {"Vzz_1e21_V_per_m2": null}, "Fe": {"Vzz_1e21_V_per_m2": 6.2, "asymmetry": 0.38}, "Ge1": {"Vzz_1e21_V_per_m2": -7.69, "asymmetry": 0.78, "isotope": "73Ge", "quadrupole_coupling_size_MHz": 36.4, "highest_NQR_line_MHz": 5.76}, "Ge2": {"Vzz_1e21_V_per_m2": 7.95, "asymmetry": 0.68, "isotope": "73Ge", "quadrupole_coupling_size_MHz": 37.7, "highest_NQR_line_MHz": 6.04}, "O1": {"Vzz_1e21_V_per_m2": 8.32, "asymmetry": 0.45, "Vzz_axis": "towards a neighbouring Ge", "isotope": "17O", "quadrupole_coupling_size_MHz": 5.15, "highest_NQR_line_MHz": 1.49}, "O2": {"Vzz_1e21_V_per_m2": 10.4, "asymmetry": 0.42, "Vzz_axis": "towards a neighbouring Ge", "isotope": "17O", "quadrupole_coupling_size_MHz": 6.44, "highest_NQR_line_MHz": 1.87}, "O3": {"Vzz_1e21_V_per_m2": 9.31, "asymmetry": 0.2, "Vzz_axis": "towards a neighbouring Ge", "isotope": "17O", "quadrupole_coupling_size_MHz": 5.77, "highest_NQR_line_MHz": 1.72}, "O4": {"Vzz_1e21_V_per_m2": 9.74, "asymmetry": 0.58, "Vzz_axis": "towards a neighbouring Ge", "isotope": "17O", "quadrupole_coupling_size_MHz": 6.03, "highest_NQR_line_MHz": 1.71}, "O5": {"Vzz_1e21_V_per_m2": 9.58, "asymmetry": 0.74, "Vzz_axis": "at 23° to its shortest bond (to Ge)", "isotope": "17O", "quadrupole_coupling_size_MHz": 5.93, "highest_NQR_line_MHz": 1.64}, "O6": {"Vzz_1e21_V_per_m2": 8.33, "asymmetry": 0.12, "Vzz_axis": "towards a neighbouring Ge", "isotope": "17O", "quadrupole_coupling_size_MHz": 5.16, "highest_NQR_line_MHz": 1.54}, "O7": {"Vzz_1e21_V_per_m2": 9.12, "asymmetry": 0.65, "Vzz_axis": "towards a neighbouring Ge", "isotope": "17O", "quadrupole_coupling_size_MHz": 5.65, "highest_NQR_line_MHz": 1.58}}}, "structure": {"cell": {"a": 7.189, "b": 6.614, "c": 12.918, "beta": 117.28}, "sites": [["Sm", "4e", 0.2384, 0.1463, 0.4754], ["Fe", "4e", 0.2095, 0.1015, 0.7315], ["Ge", "4e", 0.2187, 0.6573, 0.4628], ["Ge", "4e", 0.2969, 0.5889, 0.723], ["O", "4e", 0.0111, 0.6652, 0.9261], ["O", "4e", 0.1499, 0.8113, 0.6866], ["O", "4e", 0.2105, 0.0484, 0.877], ["O", "4e", 0.2146, 0.1078, 0.2817], ["O", "4e", 0.2566, -0.0008, 0.0824], ["O", "4e", 0.4121, 0.6726, 0.9842], ["O", "4e", 0.4329, 0.1249, 0.6915]], "relaxed_in": "r²SCAN+U (U = 2.5 eV on Fe)", "starting_structure": "a calculated one from the Materials Project"}, "ground_state": {"method": "r²SCAN+U", "program": "our DFT code", "energy_above_hull_meV_per_atom": 3, "magnetic_order_without_4f_moments": "antiferromagnetic"}, "notes_on_the_results": {"notes": ["In 10²¹ V/m², Vzz comes out as +5.71 (asymmetry 0.26) at Sm. That isn't given as a value, since the 4f electrons are frozen as a round shell, which leaves out their own gradient.", "By Löwdin's projections, O2's p orbital along the axis of Vzz holds 1.55 electrons, and the two across it 1.79 each on average; O4's p orbital along the axis of Vzz holds 1.55 electrons, and the two across it 1.78 each on average; O5's p orbital along the axis of Vzz holds 1.52 electrons, and the two across it 1.77 each on average. These counts move charge from anions to cations, so they compare only between sites with like neighbours, and to about 0.03 electron. In our tests such counts followed large changes of a gradient, but not always those of about 10%."]}, "run_times": {"this_property": ["Our DFT code, r²SCAN+U single point with electric field gradients (88 atoms, 45 k-points, spin-polarised): 16 min on 16 vCPUs (AMD EPYC).", "Our DFT code, r²SCAN+U single point (88 atoms, 45 k-points, spin-polarised): 3.0 min on 32 vCPUs (AMD EPYC).", "Together these used 6.0 vCPU-hours."]}}